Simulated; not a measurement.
{"series": "Loss of OtBu from Mg(OtBu)Z as a radical, in the gas", "what_changes": "the ligand Z, which stays", "about": "These values are gathered from the members' own records, and the series may have further members that aren't given here. A pair of members is compared in the methods that have both. The methods disagree on it if two put it in opposite orders, each by more than any stated margin, and it's otherwise too close to tell if one is within that margin. Signs are counted likewise. A percentage is null where the mean size is within the margin. Agreement between methods doesn't show that they're right.", "quantities": [{"quantity": "the reaction's enthalpy at 298 K, in kJ/mol", "methods_and_checks": ["Single points, in Gaussian bases, on PBE0-D3(BJ) structures, with shared vibrational and spin–orbit terms. CCSD(T) is in a triple-zeta basis, with MP2's correction to quadruple zeta. A member may never have been made. The check that follows covers only the members that are marked as within it. On 36 measured main-group bond enthalpies (nearly all to H, halogens or alkyls, and none of them to Ga or In), ωB97M-V is off by a mean of 10 kJ/mol (3.1%), and passes the marks that were set beforehand."], "members": [{"member": "MgCp(OtBu) (Z = Cp)", "ωB97M-V": 407.4, "PBE0-D3(BJ)": 377.0, "r²SCAN-D4": 377.9, "ωB97M(2)": 393.7, "CCSD(T)": 412.9}, {"member": "MgCl(OtBu) (Z = Cl)", "ωB97M-V": 401.1, "PBE0-D3(BJ)": 372.2, "r²SCAN-D4": 373.7, "ωB97M(2)": 389.6, "CCSD(T)": 410.3}, {"member": "Mg(OtBu)2 (Z = OtBu, tert-butoxo)", "ωB97M-V": 401.9, "PBE0-D3(BJ)": 370.9, "r²SCAN-D4": 371.2, "ωB97M(2)": 387.3, "CCSD(T)": 409.6}], "agreement": {"margin": 4.0, "all methods": {"on_each_member's_sign": {"agree": 3, "disagree": 0}, "on_each_pair's_order": {"agree": 0, "disagree": 0, "too_close_to_tell": 3}}, "PBE0-D3(BJ) against ωB97M-V": {"on_each_member's_sign": {"agree": 3, "disagree": 0}, "on_each_pair's_order": {"agree": 2, "disagree": 0, "too_close_to_tell": 1}, "mean_difference": -30.1, "mean_absolute_difference_as_percent_of_the_mean_size": 7.5, "mean_absolute_difference_in_changes_between_members_as_percent_of_their_mean_size": 33.3}, "r²SCAN-D4 against ωB97M-V": {"on_each_member's_sign": {"agree": 3, "disagree": 0}, "on_each_pair's_order": {"agree": 2, "disagree": 0, "too_close_to_tell": 1}, "mean_difference": -29.2, "mean_absolute_difference_as_percent_of_the_mean_size": 7.2, "mean_absolute_difference_in_changes_between_members_as_percent_of_their_mean_size": 52.4}, "ωB97M(2) against ωB97M-V": {"on_each_member's_sign": {"agree": 3, "disagree": 0}, "on_each_pair's_order": {"agree": 2, "disagree": 0, "too_close_to_tell": 1}, "mean_difference": -13.3, "mean_absolute_difference_as_percent_of_the_mean_size": 3.3, "mean_absolute_difference_in_changes_between_members_as_percent_of_their_mean_size": 49.2}, "CCSD(T) against ωB97M-V": {"on_each_member's_sign": {"agree": 3, "disagree": 0}, "on_each_pair's_order": {"agree": 0, "disagree": 0, "too_close_to_tell": 3}, "mean_difference": 7.47, "mean_absolute_difference_as_percent_of_the_mean_size": 1.9, "mean_absolute_difference_in_changes_between_members_as_percent_of_their_mean_size": 58.7}}}, {"quantity": "the length of the bond that breaks, in Å", "methods_and_checks": ["Relaxed in PBE0-D3(BJ), in the DFT code. On 33 measured gas-phase bond lengths, PBE0-D3(BJ) is off by a mean of 0.009 Å (0.5%), and passes the marks that were set beforehand."], "members": [{"member": "MgCp(OtBu) (Z = Cp)", "PBE0-D3(BJ)": 1.766}, {"member": "MgCl(OtBu) (Z = Cl)", "PBE0-D3(BJ)": 1.751}, {"member": "Mg(OtBu)2 (Z = OtBu, tert-butoxo)", "PBE0-D3(BJ)": 1.758}]}]}